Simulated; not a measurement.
{"material": "amorphous SiO₂/largely crystalline HfO₂ with an oxide layer of Ce", "family": "dipole layers between amorphous silica and largely crystalline hafnia", "design": {"dopant": "Ce", "codopant": null, "share": 50}, "added_cations_1e14_per_cm2": {"Ce": 7.26}, "method": "Learned potentials made this structure. NEP89 quenched the two films, and PET-MAD relaxed them, and then, with every mass set to 25 u, melted the middle of the stack at 5000 K, held it at 3200 K for 4.5 ps, cooled it to 1400 K in 9 ps and then to 100 K, and relaxed it. r²SCAN at 500 eV (PAW, Γ point, dipole correction) then relaxed it for up to 12 steps, towards 0.12 eV/Å. Atoms tagged 0 stayed where the potentials put them, and those tagged 2 moved as one body. The undoped stacks' and crystalline oxides' values were calculated beforehand in the DFT code, with the same PAW files. A threshold shift is the vacuum step of a blank, which is the same stack with a layer of HfO₂, less this stack's.", "check_against_measurements": "This method missed its check: for six elements, differences between mean shifts were 0.32 V off, where 0.25 was allowed and predicting no change gives 0.44. That supports a large change's direction, and not its size. The other quantities are unchecked. No measured shift was compared for Ce.", "limits": "There is no silicon channel, gate metal or fixed charge, and the layer was put at the interface by hand. The potentials have no explicit long-range electrostatics. PET-MAD's energies favour large dipoles more than r²SCAN's do, so it probably exaggerates differences between layers. The slab's free faces can set its gap. The melt's height is fixed by an assumed volume for each oxide, which the added thickness mostly repeats.", "note": "This is one small glass. Its step scatters from glass to glass by 0.6 to 1.2 V, depending on the layer, so only the mean of many is a prediction. A state's shares are as the DFT code divides it among the atoms, and another division would give other shares.", "zero_of_the_shifts": "The blank only adds HfO₂ to HfO₂, which should shift nothing, yet its vacuum step lies 0.26 ± 0.05 V from that of the stack with no layer, for an unknown cause. So the zero of these shifts is unsure by about that much, and those from the blank were mostly more negative than the measured ones.", "threshold_shift_of_all_cells_V": {"mean": -0.481, "standard_error": 0.057, "cells": 124, "mean_from_the_stack_with_no_layer": -0.22}, "r2SCAN": {"vacuum_step_hafnia_less_silica_eV": 0.202, "slab_gap_eV": 0.753, "highest_filled_state_shares": {"Si": 0.0, "O": 0.95, "Hf": 0.05, "Ce": 0.0}, "lowest_empty_state_shares": {"Si": 0.0, "O": 0.04, "Hf": 0.0, "Ce": 0.96}, "threshold_shift_V": -1.053, "largest_force_left_eV_per_angstrom": 1.001, "dopants": {"Ce": {"effective_coordination_number": 4.82, "oxygen_bond_angstrom": 2.223, "share_of_its_oxygens_on_Si": 0.39, "share_of_its_oxygens_on_Hf": 0.58}}, "Si_O_Si_bridges": 38, "oxygens_on_one_Si": 20, "O_O_bonds": 0}, "structure_from_the_learned_potentials": {"cell_angstrom": [10.5, 10.5, 30.0], "elements": "Si O Si O O O O O O Si O O O O Si Si O Si O Si O O O O Si O Si Si O O Si O O Si Si Si O O O Si O Si O O O Si Si Si Si O O O O O O O O O O O Si Si O O Si O O Si O O O O O O O Hf Hf O O Hf O O O Hf O O Hf O Hf O O Hf O Hf O O Hf Hf O O Hf O O Hf O O O O Hf Hf Hf O O O O O Hf O Hf O O O O O O O O Hf Hf O O O Hf Hf Hf O O O O O O Hf Hf O O O O Ce Ce Ce O Ce O O O Ce O O O O Ce O Ce O Ce O O O", "tags": "000101000011010100011110011110011111011001010010000110010001110111100011112121111121212121212111112212112121222211122122222112111221221212221222111111111111111111111111", "positions_angstrom": [[9.522, 5.212, 6.722], [1.116, 10.161, 7.932], [8.882, 2.516, 6.715], [1.485, 8.288, 9.941], [2.77, 6.05, 5.889], [6.597, 5.125, 14.442], [8.828, 3.955, 5.938], [6.67, 3.954, 9.288], [2.35, 8.626, 6.007], [1.227, 9.735, 6.342], [8.272, 6.985, 15.258], [9.038, 5.49, 12.804], [7.623, 1.512, 6.448], [4.171, 8.368, 10.296], [9.323, 7.994, 6.661], [3.471, 4.499, 9.462], [2.025, 3.406, 5.627], [4.542, 7.228, 9.172], [2.175, 1.933, 7.677], [2.712, 9.196, 10.514], [0.589, 1.757, 9.726], [8.675, 1.646, 16.233], [2.427, 3.973, 13.133], [5.944, 7.46, 8.354], [6.15, 8.318, 6.974], [2.632, 9.382, 12.096], [4.868, 1.55, 15.059], [10.383, 8.079, 9.71], [2.756, 0.162, 9.78], [8.635, 5.38, 8.089], [1.447, 2.0, 6.22], [5.931, 6.829, 16.396], [7.076, 9.96, 11.001], [7.126, 5.955, 15.766], [9.973, 2.361, 10.802], [2.399, 5.257, 12.151], [1.71, 0.561, 5.499], [4.244, 3.121, 9.764], [1.082, 6.143, 12.621], [3.375, 7.465, 6.457], [9.518, 6.581, 5.879], [1.613, 1.314, 19.25], [7.717, 8.217, 6.554], [4.505, 5.734, 9.709], [3.365, 7.484, 8.083], [2.111, 4.739, 6.603], [10.031, 6.657, 12.354], [8.258, 4.146, 9.064], [6.875, 0.624, 7.614], [3.033, 4.495, 7.898], [9.944, 7.774, 8.167], [3.578, 6.286, 12.572], [9.146, 3.834, 10.456], [5.924, 9.937, 7.066], [8.842, 2.826, 8.313], [9.915, 6.91, 10.728], [4.935, 7.755, 6.002], [0.576, 4.932, 7.101], [10.242, 9.147, 5.973], [9.904, 8.058, 13.202], [8.333, 10.336, 10.073], [5.795, 2.634, 9.786], [5.98, 1.523, 8.606], [9.668, 9.435, 10.239], [2.534, 3.626, 14.738], [8.736, 1.267, 10.759], [6.44, 6.496, 11.824], [1.67, 0.915, 8.83], [10.326, 1.927, 6.343], [8.086, 10.448, 8.459], [2.318, 4.757, 10.589], [5.842, 2.58, 15.835], [7.962, 2.652, 13.342], [8.351, 3.957, 20.78], [1.39, 4.741, 24.496], [4.915, 10.43, 19.097], [8.395, 6.186, 22.966], [4.701, 0.193, 15.892], [9.876, 9.425, 16.185], [10.314, 7.345, 20.18], [5.526, 1.18, 13.617], [3.099, 0.815, 18.928], [6.638, 2.351, 22.49], [8.255, 5.067, 19.068], [1.383, 2.298, 24.433], [1.782, 8.897, 14.962], [3.139, 3.594, 24.072], [1.528, 8.502, 19.478], [6.64, 3.601, 24.077], [1.439, 6.393, 20.928], [4.893, 9.992, 24.493], [4.861, 4.951, 19.287], [10.137, 7.593, 22.475], [8.488, 8.87, 14.787], [8.952, 3.092, 18.539], [0.582, 0.498, 18.22], [9.831, 2.577, 20.342], [7.278, 2.791, 17.112], [6.643, 10.32, 22.679], [8.396, 9.998, 24.49], [6.549, 2.468, 20.391], [3.143, 5.065, 22.681], [3.205, 6.173, 18.908], [6.463, 7.72, 20.361], [10.14, 10.32, 22.669], [6.536, 6.255, 19.005], [3.138, 2.344, 22.485], [0.961, 0.962, 14.6], [4.893, 0.935, 22.97], [10.143, 8.847, 24.059], [1.391, 0.932, 22.958], [10.132, 2.347, 22.479], [4.865, 6.413, 20.869], [4.164, 8.919, 17.793], [8.38, 6.737, 20.703], [8.391, 2.305, 24.442], [4.893, 6.183, 22.969], [8.42, 1.215, 20.692], [3.144, 8.846, 24.063], [6.653, 7.599, 22.484], [3.146, 7.592, 22.48], [3.145, 10.316, 22.672], [4.887, 4.744, 24.501], [9.575, 8.658, 18.794], [7.249, 9.436, 16.339], [1.392, 7.55, 24.428], [5.037, 3.724, 20.751], [3.086, 7.557, 20.338], [5.316, 8.784, 16.217], [8.403, 7.555, 24.441], [6.642, 5.071, 22.687], [1.14, 2.907, 19.099], [8.391, 0.939, 22.964], [1.392, 6.178, 22.962], [7.174, 0.813, 12.646], [4.886, 2.301, 24.446], [3.59, 3.861, 18.049], [4.898, 7.551, 24.439], [8.392, 4.749, 24.497], [10.142, 5.065, 22.676], [6.809, 9.235, 13.593], [6.648, 8.848, 24.069], [10.138, 3.595, 24.068], [1.394, 9.992, 24.483], [5.237, 0.988, 20.79], [1.013, 1.106, 20.757], [3.442, 2.314, 14.859], [2.539, 6.938, 14.759], [9.834, 2.32, 14.518], [0.808, 10.0, 13.317], [0.078, 2.322, 12.274], [8.512, 10.256, 18.016], [7.809, 4.847, 16.801], [6.543, 1.27, 18.438], [4.654, 8.888, 20.42], [5.338, 7.993, 12.549], [10.161, 5.774, 18.918], [6.286, 2.303, 11.266], [1.072, 3.542, 15.471], [1.581, 6.912, 16.718], [1.862, 4.756, 17.752], [4.406, 8.059, 14.532], [7.159, 4.525, 12.544], [3.12, 4.964, 15.495], [1.228, 9.08, 17.317], [6.831, 9.267, 19.149], [6.491, 3.791, 18.741], [8.998, 0.19, 13.616]]}, "structure_after_r2SCAN": {"cell_angstrom": [10.5, 10.5, 30.0], "elements": "Si O Si O O O O O O Si O O O O Si Si O Si O Si O O O O Si O Si Si O O Si O O Si Si Si O O O Si O Si O O O Si Si Si Si O O O O O O O O O O O Si Si O O Si O O Si O O O O O O O Hf Hf O O Hf O O O Hf O O Hf O Hf O O Hf O Hf O O Hf Hf O O Hf O O Hf O O O O Hf Hf Hf O O O O O Hf O Hf O O O O O O O O Hf Hf O O O Hf Hf Hf O O O O O O Hf Hf O O O O Ce Ce Ce O Ce O O O Ce O O O O Ce O Ce O Ce O O O", "tags": "000101000011010100011110011110011111011001010010000110010001110111100011112121111121212121212111112212112121222211122122222112111221221212221222111111111111111111111111", "positions_angstrom": [[9.522, 5.212, 6.722], [1.116, 10.161, 7.932], [8.882, 2.516, 6.715], [1.475, 8.258, 9.888], [2.77, 6.05, 5.889], [6.331, 5.698, 14.035], [8.828, 3.955, 5.938], [6.67, 3.954, 9.288], [2.35, 8.626, 6.007], [1.227, 9.735, 6.342], [8.164, 7.153, 15.027], [9.064, 5.513, 12.813], [7.623, 1.512, 6.448], [4.144, 8.338, 10.322], [9.323, 7.994, 6.661], [3.448, 4.512, 9.451], [2.025, 3.406, 5.627], [4.542, 7.228, 9.172], [2.175, 1.933, 7.677], [2.687, 9.164, 10.493], [0.603, 1.772, 9.718], [8.402, 1.844, 16.008], [2.327, 3.938, 13.021], [5.944, 7.46, 8.354], [6.15, 8.318, 6.974], [2.448, 9.386, 12.05], [4.735, 1.713, 15.037], [10.369, 8.086, 9.706], [2.758, 0.141, 9.764], [8.635, 5.38, 8.089], [1.447, 2.0, 6.22], [5.803, 7.082, 16.208], [7.018, 10.049, 10.906], [6.943, 6.232, 15.453], [9.973, 2.368, 10.761], [2.368, 5.257, 12.094], [1.71, 0.561, 5.499], [4.219, 3.131, 9.744], [1.089, 6.2, 12.56], [3.375, 7.465, 6.457], [9.518, 6.581, 5.879], [1.158, 1.651, 18.852], [7.717, 8.217, 6.554], [4.492, 5.727, 9.69], [3.365, 7.484, 8.083], [2.111, 4.739, 6.603], [10.03, 6.708, 12.33], [8.258, 4.146, 9.064], [6.875, 0.624, 7.614], [3.033, 4.495, 7.898], [9.944, 7.774, 8.167], [3.59, 6.248, 12.473], [9.165, 3.854, 10.448], [5.924, 9.937, 7.066], [8.842, 2.826, 8.313], [9.87, 6.908, 10.7], [4.935, 7.755, 6.002], [0.576, 4.932, 7.101], [10.242, 9.147, 5.973], [9.949, 8.148, 13.107], [8.333, 10.366, 10.062], [5.759, 2.639, 9.754], [5.98, 1.523, 8.606], [9.666, 9.453, 10.25], [2.425, 3.759, 14.655], [8.729, 1.315, 10.7], [6.6, 6.369, 11.416], [1.67, 0.915, 8.83], [10.326, 1.927, 6.343], [8.086, 10.448, 8.459], [2.263, 4.77, 10.532], [5.663, 2.95, 15.444], [7.823, 2.759, 13.213], [7.969, 4.24, 20.402], [0.996, 5.082, 24.071], [4.491, 10.863, 18.583], [8.001, 6.528, 22.541], [4.636, 0.554, 16.149], [9.706, 9.456, 16.205], [9.889, 7.718, 19.886], [5.405, 1.052, 13.708], [2.552, 1.034, 18.318], [6.244, 2.692, 22.065], [7.907, 5.423, 18.772], [0.99, 2.639, 24.008], [1.691, 9.249, 14.653], [2.745, 3.935, 23.648], [1.029, 8.817, 19.0], [6.246, 3.942, 23.652], [1.068, 6.752, 20.492], [4.499, 10.333, 24.068], [4.514, 5.315, 18.89], [9.743, 7.934, 22.05], [8.493, 9.026, 14.643], [8.669, 3.496, 18.154], [0.022, 0.872, 17.937], [9.455, 2.882, 19.98], [7.021, 3.089, 16.842], [6.249, 10.662, 22.254], [8.002, 10.34, 24.066], [6.157, 2.821, 20.009], [2.749, 5.406, 22.256], [2.868, 6.55, 18.508], [6.076, 8.113, 19.887], [9.746, 10.661, 22.244], [6.199, 6.605, 18.624], [2.744, 2.685, 22.06], [0.69, 1.079, 14.702], [4.499, 1.276, 22.546], [9.749, 9.188, 23.634], [0.997, 1.273, 22.533], [9.738, 2.688, 22.054], [4.505, 6.842, 20.42], [3.478, 9.131, 17.298], [7.972, 6.929, 20.352], [7.997, 2.646, 24.017], [4.499, 6.524, 22.544], [8.036, 1.535, 20.266], [2.75, 9.187, 23.638], [6.259, 7.94, 22.059], [2.753, 7.933, 22.055], [2.751, 10.658, 22.247], [4.493, 5.085, 24.076], [8.648, 9.22, 19.221], [7.1, 9.741, 15.886], [0.999, 7.892, 24.003], [4.675, 4.121, 20.364], [2.683, 7.955, 19.918], [5.198, 8.977, 16.169], [8.009, 7.896, 24.016], [6.248, 5.412, 22.262], [0.775, 3.252, 18.734], [7.997, 1.28, 22.539], [0.998, 6.519, 22.537], [7.033, 0.811, 12.606], [4.492, 2.642, 24.021], [3.209, 4.186, 17.757], [4.504, 7.892, 24.014], [7.998, 5.09, 24.072], [9.748, 5.406, 22.252], [6.856, 9.175, 13.291], [6.254, 9.19, 23.644], [9.744, 3.936, 23.644], [1.0, 10.333, 24.058], [4.79, 1.356, 20.274], [0.679, 1.429, 20.379], [3.254, 2.384, 14.828], [2.426, 7.206, 14.56], [9.701, 2.528, 14.484], [0.738, 10.307, 13.115], [0.07, 2.289, 12.241], [8.21, 10.563, 17.74], [7.55, 5.043, 16.371], [6.3, 1.627, 18.144], [4.247, 9.299, 19.926], [5.474, 7.698, 12.61], [9.738, 6.236, 18.488], [6.196, 2.291, 11.244], [0.949, 3.712, 15.376], [1.403, 7.217, 16.307], [1.468, 5.144, 17.509], [4.378, 8.314, 14.387], [7.148, 4.595, 12.347], [2.984, 5.169, 15.249], [1.306, 9.654, 16.935], [6.026, 9.406, 18.15], [6.149, 4.152, 18.351], [8.902, 0.31, 13.476]]}, "run_times": ["melt and quench of 2 cells with the learned potential PET-MAD, 64 runs (168 atoms): 2,114 to 5,692 s each on 4 vCPUs (AMD EPYC, Intel Xeon).", "r²SCAN relaxation, 128 runs (168 atoms): 595 to 18,327 s each on 16 vCPUs (AMD EPYC, Intel Xeon).", "HSE06 single point, 4 runs (168 atoms): 548 to 1,435 s each on 16 vCPUs (AMD EPYC, Intel Xeon)."]}